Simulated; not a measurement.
{"formula": "K2Na3InCl6", "space_group": "C2/m", "property": "Bader charges", "method": {"name": "r²SCAN+rVV10, with Bader's analysis of the density", "program": "our DFT code", "known_error": "In our tests on over 100 crystals, our DFT code's and VASP's mean charges of an element differed by 0.01 e in the median, and by about 0.3 e at most, in perchlorates, where our DFT code's match a calculation with all the electrons."}, "notes": ["A Bader charge is not an oxidation state: in a salt it's usually smaller, and in an alloy it also counts how the atoms share the space.", "Our own script averages the atoms' charges, and gives any maximum of the density on a bond between two like atoms of a non-metal or metalloid to those atoms.", "The remaining notes are on the crystal's structure and ground state.", "The gap of a halide in r²SCAN+rVV10 is typically 25 to 35% too narrow, by our tests."], "structure": {"cell": {"a": 18.406, "b": 4.124, "c": 8.493, "beta": 105.6}, "sites": [["K", "4i", 0.3351, 0, 0.1723], ["Na", "2a", 0, 0, 0], ["Na", "4i", 0.3333, 0, 0.671], ["In", "2c", 0, 0, 0.5], ["Cl", "4i", 0.1613, 0, 0.0953], ["Cl", "4i", 0.1743, 0, 0.5637], ["Cl", "4i", 0.4918, 0, 0.7724]], "relaxed_in": "r²SCAN+rVV10", "starting_structure": "a calculated one from the Alexandria database"}, "values": {"mean_charges_e": {"K": 0.84, "Na": 0.88, "In": 0.76, "Cl": -0.85}, "mean_basin_volumes_Å3": {"K": 20.5, "Na": 9.4, "In": 29.6, "Cl": 35.3}}, "ground_state": {"method": "r²SCAN+rVV10", "program": "our DFT code", "energy_above_hull_meV_per_atom": 44, "magnetic_order": "none"}, "run_times": {"this_property": ["Our DFT code, r²SCAN+rVV10 single point with Bader charges (12 atoms, 135 k-points): 16 s on 16 vCPUs (AMD EPYC)."]}}